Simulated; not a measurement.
{"formula": "BiCrSe2", "space_group": "R-3m", "property": "electric field gradients and quadrupole couplings", "method": {"name": "r²SCAN+rVV10", "program": "dft", "known_error": "In our tests on 74 crystals, none a known magnet or with a U, 83 quadrupole couplings lay typically 10% from the measured ones, but small ones can be far off, and in four salts with nearly degenerate d orbitals Fe's Mössbauer splittings were mostly 1.6 to 3 times too large."}, "notes": ["The gradients are for atoms at rest. Vzz is the tensor's principal value of largest size. A coupling is the size of eQVzz/h, for the isotope's tabulated quadrupole moment Q (Stone, IAEA, INDC(NDS)-0833, 2021, and for Bi arXiv:2503.19488). The gradients are calculated with harder PAW data than usual, which can change the gradients at elements other than Bi by about a tenth.", "Spin–orbit coupling is left out, which can move the gradients at and beside Bi. In our tests it moved some heavy elements' by next to nothing, and Bi's in Bi₂Se₃ by over half.", "The gradients are those of the magnetic state, whose order, uneven filling of the orbitals or slight distortion can give a site a gradient or an asymmetry that the structure's symmetry forbids. Where it makes a site's atoms differ, the largest is given. An NQR line leaves out the hyperfine field of that order, which would split it.", "The remaining notes are on the crystal's structure and ground state.", "Without a U, r²SCAN+rVV10 can turn an insulating sulfide or selenide with moments into a metal, as r²SCAN did GaV₄S₈ in our tests, though most such metals had no gap in HSE06 either.", "r²SCAN+rVV10 can give a metal moments that are too large, or that the real one lacks, and can choose the wrong order."], "caution": "Some of these results are doubtful; see the notes after them.", "structure": {"cell": {"a": 3.628, "c": 25.661}, "sites": [["Bi", "3a", 0, 0, 0], ["Cr", "3b", 0, 0, 0.5], ["Se", "6c", 0, 0, 0.113]], "relaxed_in": "r²SCAN+rVV10", "starting_structure": "a calculated one from the Alexandria database"}, "values": {"sites": {"Bi": {"Vzz_1e21_V_per_m2": 57.2, "asymmetry": 0.0, "Vzz_axis": "along c (towards a neighbouring Se)", "isotope": "209Bi", "quadrupole_coupling_size_MHz": 583, "highest_NQR_line_MHz": 97.2}, "Cr": {"Vzz_1e21_V_per_m2": 1.1, "asymmetry": 0.0, "isotope": "53Cr", "quadrupole_coupling_size_MHz": 4.0, "highest_NQR_line_MHz": 2.0}, "Se": {"Vzz_1e21_V_per_m2": 10.4, "asymmetry": 0.0}}}, "ground_state": {"method": "r²SCAN+rVV10", "program": "dft", "energy_above_hull_meV_per_atom": 16, "magnetic_order": "antiferromagnetic", "kind_of_order_is_decided_in_this_method": false}, "notes_on_the_results": {"notes": ["By Löwdin's projections, Bi's p orbital along the axis of Vzz holds 0.73 electrons, and the two across it 1.03 each on average. These counts move charge from anions to cations, so they compare only between sites with like neighbours, and to about 0.03 electron. In our tests such counts followed large changes of a gradient, but not always those of about 10%.", "At Cr and Se, a coarser mesh of k-points may change the gradient by up to a quarter, or by 0.04 × 10²¹ V/m² where it is small.", "The remaining notes are on the crystal's structure and ground state.", "The magnetic order is undecided, since the lowest states are too close to rank with confidence.", "Spin–orbit coupling takes the ground state's density of states at the Fermi level from 0.14 to 0.19 per eV per atom."]}, "run_times": {"this_property": ["r²SCAN+rVV10 single point with electric field gradients, 2 runs (8 atoms, spin-polarised, 800 eV cutoff): 2.0 min (1,323 k-points) and 4.3 min (2,450 k-points) on 16 vCPUs (AMD EPYC).", "r²SCAN+rVV10 single point (8 atoms, 1,600 k-points, spin-polarised): 41 s on 16 vCPUs (AMD EPYC).", "Together these used 1.9 vCPU-hours."]}}